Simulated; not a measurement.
{"material": "amorphous B₅₇Al₄₃ oxide", "family": "silicate glasses and oxynitrides", "design": {"base": "B", "second": "Al", "second_percent": 43, "third": null, "third_percent": 0, "fourth": null, "fourth_percent": 0, "nitrogen": 0}, "nominal_atomic_percent": {"Al": 17.2, "B": 22.8, "O": 60.0}, "method": "One cell of this glass, which learned potentials quenched from the melt and DFT then relaxed. One cell's values scatter about the glass's. Springs kept the hot anions from pairing. So fast a quench leaves more disorder than a real glass has, and the composition may really crystallise or unmix. VASP then calculated the cells in r²SCAN+rVV10 at one k-point, without spin. A cell counts as relaxed if no force is over 0.15 eV/Å. A learned potential proposes how the ions follow a strain or a field, and directions in which it slides are pinned. That can leave one cell's modulus a fifth too high. The moduli are Voigt's averages, an upper bound. Neighbours are counted within 1.32 times the cation's usual distance to its three nearest anions, and their means are over the cations. The mean bond length averages each kind of bond's median. The formation energy is from the elements' crystals and molecules, whose runs had their own cutoff and k-meshes, with no correction. The electrons' responses are plain r²SCAN's. The spectrum is of independent electrons on a finer mesh, with the empty bands raised by HSE06's shift. Tauc's line is fitted where α is 30,000 to 200,000 per cm, and no gap is given where it ends well below the cells' lowest transitions. The index is at 633 nm, from ε∞ in a finite field, with that spectrum's dispersion.", "check_against_measurements": {"summary": "Against measurements on dense films and bulk glasses of oxides and oxynitrides, this method's mean error, and its root-mean-square error in a change, were: density 1% low and 5% (45 cases); Young's modulus 18% low and 21% (29 cases); index 1% high and 3% (34 cases); dielectric constant κ 3% low and 37% (76 cases); Tauc gap 13% low and 23% (31 cases, and 1 with no value). Over amorphous materials of all sorts, they were 1% high and 2% for 50 bond lengths, and 1% high and 13% for 53 coordination numbers. No formation energy or thermal conductivity was compared.", "properties": {"density": {"bar": "met", "least_change_taken_as_resolved": "12%"}, "Young's modulus": {"bar": "missed, with an error in a change of 21% (23% among films), against a bar of 11% and 64% for predicting no change", "least_change_taken_as_resolved": "26%"}, "refractive index": {"bar": "missed, with an error in a change of 4.1% among films, against a bar of 3.5% and 19% for predicting no change", "least_change_taken_as_resolved": "7%"}, "dielectric constant κ": {"bar": "missed, with an error in a change of 37% (45% among films), against a bar of 15% and 90% for predicting no change", "least_change_taken_as_resolved": "57%"}, "Tauc gap": {"bar": "missed, with an error in a change of 23%, against a bar of 9% and 39% for predicting no change", "least_change_taken_as_resolved": "26%"}, "mean bond length": {"bar": "missed, with an error in a change of 2.7% among films, against a bar of 2% and 22% for predicting no change", "least_change_taken_as_resolved": "4%"}, "mean coordination number": {"bar": "missed, with an error in a change of 13% (15% among films), against a bar of 10% and 69% for predicting no change", "least_change_taken_as_resolved": "17%"}}}, "atoms_in_the_cell": {"Al": 17, "B": 23, "O": 60}, "density_g_per_cm3": 2.416, "mean_coordination": 3.675, "mean_bond_length_angstrom": 1.592, "formation_energy_ev_per_atom": -2.793, "static_dielectric_constant": 5.392, "refractive_index": 1.557, "tauc_gap_ev": 6.864, "electronic_dielectric_constant": 2.396, "hse06_gap_between_levels_at_gamma_ev": 6.377, "failures": ["It gave no elastic constants. They came out unstable, which this method's noise can cause."], "structure_from_the_learned_potential": {"cubic_cell_side_angstrom": 10.431, "positions_angstrom": {"Al": [[1.862, 3.1, 10.327], [7.365, 1.251, 0.168], [0.779, 7.276, 9.172], [2.94, 3.828, 3.175], [9.54, 8.077, 4.238], [1.421, 10.248, 3.458], [9.636, 5.975, 6.873], [7.335, 6.635, 2.101], [10.167, 3.22, 2.943], [1.761, 10.217, 6.225], [5.905, 9.134, 9.12], [6.861, 9.308, 5.771], [5.518, 4.212, 4.113], [2.173, 5.198, 8.218], [4.176, 6.596, 2.597], [8.799, 0.21, 3.422], [5.284, 1.615, 2.483]], "B": [[5.422, 1.574, 8.468], [9.441, 2.765, 0.651], [2.658, 5.949, 5.667], [3.116, 5.066, 0.635], [7.317, 3.331, 2.024], [3.019, 0.883, 1.168], [3.666, 10.368, 7.795], [9.625, 6.073, 0.373], [3.442, 8.113, 8.847], [7.424, 7.655, 7.867], [6.18, 1.407, 5.034], [9.378, 1.225, 7.523], [10.093, 9.44, 7.907], [8.256, 3.458, 7.059], [5.964, 3.087, 6.808], [0.996, 2.686, 7.378], [6.004, 6.811, 4.55], [1.323, 2.33, 4.946], [7.392, 6.309, 9.992], [0.538, 5.981, 4.352], [7.621, 9.447, 1.07], [9.573, 6.085, 2.928], [2.906, 8.095, 4.473]], "O": [[6.199, 0.483, 5.986], [6.781, 8.853, 7.544], [1.282, 0.975, 4.909], [0.445, 9.293, 6.804], [1.763, 5.431, 4.712], [6.06, 5.59, 5.092], [4.858, 0.244, 8.48], [8.296, 9.41, 4.726], [6.414, 1.095, 3.736], [6.683, 5.912, 0.603], [2.324, 9.325, 4.746], [4.997, 2.469, 7.52], [1.449, 2.978, 3.703], [1.328, 3.048, 6.088], [4.365, 2.787, 3.394], [8.449, 6.795, 3.55], [2.523, 7.111, 8.941], [4.519, 8.253, 9.607], [6.385, 1.823, 9.3], [2.989, 0.758, 7.003], [0.465, 6.413, 0.218], [6.562, 2.352, 1.412], [8.073, 0.143, 1.737], [3.162, 9.092, 7.876], [1.406, 3.416, 8.447], [2.594, 4.061, 1.473], [5.979, 2.804, 5.395], [6.849, 4.174, 2.929], [10.03, 4.873, 3.652], [0.291, 1.531, 7.577], [4.344, 0.639, 1.458], [8.917, 1.978, 10.172], [10.268, 9.525, 3.377], [0.338, 6.894, 3.202], [6.968, 9.898, 10.321], [0.574, 6.006, 7.959], [5.855, 6.897, 3.073], [3.219, 7.888, 3.201], [3.738, 6.155, 1.0], [2.84, 4.621, 9.785], [2.685, 1.596, 0.043], [2.047, 0.481, 2.042], [10.257, 8.698, 9.019], [6.898, 7.255, 9.081], [5.958, 7.989, 5.176], [8.416, 2.083, 7.114], [3.045, 5.227, 6.731], [9.077, 5.86, 1.615], [3.068, 7.249, 5.533], [10.265, 6.734, 5.393], [7.749, 8.212, 1.432], [9.252, 4.292, 6.81], [8.355, 7.123, 7.119], [6.95, 3.876, 7.276], [9.057, 10.382, 7.866], [4.019, 5.138, 3.583], [8.728, 5.976, 9.752], [0.317, 3.072, 0.938], [8.68, 3.367, 1.695], [9.448, 1.797, 3.604]]}}, "structure_relaxed_by_dft": {"cubic_cell_side_angstrom": 10.465, "positions_angstrom": {"Al": [[1.862, 3.129, 10.362], [7.382, 1.259, 0.16], [0.783, 7.3, 9.195], [2.95, 3.836, 3.184], [9.576, 8.103, 4.265], [1.425, 10.291, 3.476], [9.669, 5.993, 6.906], [7.37, 6.677, 2.104], [10.207, 3.232, 2.95], [1.784, 10.236, 6.232], [5.943, 9.163, 9.144], [6.885, 9.343, 5.786], [5.533, 4.214, 4.129], [2.177, 5.208, 8.246], [4.211, 6.607, 2.612], [8.849, 0.201, 3.435], [5.3, 1.622, 2.488]], "B": [[5.436, 1.575, 8.499], [9.472, 2.767, 0.654], [2.666, 5.972, 5.692], [3.125, 5.093, 0.644], [7.341, 3.325, 2.039], [3.021, 0.899, 1.173], [3.675, 10.404, 7.826], [9.665, 6.099, 0.376], [3.458, 8.129, 8.855], [7.464, 7.69, 7.895], [6.174, 1.411, 5.054], [9.391, 1.235, 7.549], [10.12, 9.474, 7.91], [8.266, 3.473, 7.09], [5.958, 3.098, 6.834], [0.987, 2.698, 7.413], [6.041, 6.818, 4.572], [1.33, 2.338, 4.967], [7.429, 6.341, 10.03], [0.54, 5.999, 4.374], [7.652, 9.482, 1.076], [9.611, 6.108, 2.937], [2.935, 8.122, 4.482]], "O": [[6.201, 0.477, 6.003], [6.814, 8.889, 7.561], [1.312, 0.978, 4.925], [0.437, 9.348, 6.797], [1.766, 5.454, 4.736], [6.073, 5.591, 5.112], [4.872, 0.24, 8.512], [8.327, 9.446, 4.74], [6.414, 1.109, 3.752], [6.723, 5.938, 0.61], [2.337, 9.352, 4.751], [4.993, 2.472, 7.552], [1.455, 2.994, 3.723], [1.321, 3.051, 6.116], [4.372, 2.795, 3.391], [8.48, 6.829, 3.56], [2.527, 7.136, 8.959], [4.554, 8.26, 9.594], [6.402, 1.833, 9.329], [2.99, 0.76, 7.035], [0.473, 6.444, 0.216], [6.585, 2.346, 1.415], [8.104, 0.135, 1.757], [3.157, 9.129, 7.903], [1.414, 3.432, 8.479], [2.593, 4.087, 1.484], [5.964, 2.811, 5.418], [6.864, 4.157, 2.95], [10.068, 4.886, 3.651], [0.262, 1.559, 7.622], [4.354, 0.654, 1.457], [8.943, 1.974, 10.216], [10.311, 9.548, 3.398], [0.342, 6.92, 3.221], [6.987, 9.942, 10.361], [0.578, 6.02, 7.987], [5.893, 6.892, 3.086], [3.274, 7.913, 3.215], [3.769, 6.17, 1.015], [2.831, 4.656, 9.826], [2.678, 1.619, 0.051], [2.058, 0.486, 2.06], [10.292, 8.715, 9.014], [6.948, 7.311, 9.128], [6.007, 8.006, 5.184], [8.425, 2.093, 7.138], [3.05, 5.248, 6.759], [9.115, 5.891, 1.621], [3.077, 7.272, 5.545], [10.288, 6.746, 5.416], [7.781, 8.238, 1.415], [9.261, 4.318, 6.858], [8.39, 7.147, 7.144], [6.952, 3.879, 7.298], [9.079, 10.415, 7.877], [4.032, 5.149, 3.601], [8.766, 5.997, 9.785], [0.314, 3.094, 0.937], [8.708, 3.367, 1.709], [9.507, 1.789, 3.606]]}}, "run_times": ["melt and quench on the learned potential PET-MAD-S 1.6 (with VASP's single points, to correct its pressure), 6 runs (100 atoms): 2,994 to 6,622 s each on 4 vCPUs (AMD EPYC, Intel Xeon).", "r²SCAN+rVV10 relaxation in VASP, 6 runs (100 atoms): 191 to 1,300 s each on 16 vCPUs (AMD EPYC, Intel Xeon).", "r²SCAN response to a field in VASP, 4 runs (100 atoms): 450 to 1,286 s each on 16 vCPUs (AMD EPYC, Intel Xeon).", "r²SCAN+rVV10 force constants in VASP, 4 runs (100 atoms): 385 to 699 s each on 16 vCPUs (AMD EPYC, Intel Xeon).", "r²SCAN+rVV10 elastic constants in VASP, 5 runs (100 atoms): 540 to 715 s each on 16 vCPUs (AMD EPYC, Intel Xeon).", "HSE06 levels in VASP, 4 runs (100 atoms): 92 to 114 s each on 16 vCPUs (AMD EPYC, Intel Xeon).", "r²SCAN optical spectrum in VASP, 4 runs (100 atoms): 302 to 354 s each on 16 vCPUs (AMD EPYC, Intel Xeon).", "r²SCAN+rVV10 elastic constants in VASP, with no result: 636 s on 16 vCPUs (Intel Xeon)."]}